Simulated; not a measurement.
{"formula": "NdCoGe3", "space_group": "I4mm", "property": "surface energy and work function", "of": {"face": "(0 0 1)", "terminations": ["2 Ge, with Co at 0.91 Å beneath it as cut", "Ge, with Nd at 0.64 Å beneath it as cut"]}, "method": {"name": "r²SCAN on a slab", "program": "our DFT code", "known_error": "In our r²SCAN tests, work functions were 0.2 eV too low on average and up to 0.7 (37 faces of 16 crystals), and five elements' mean surface energies within 21% of measurement; compounds' are untested."}, "notes": ["The slab has no spin, so any moment that Co would take up at the face is left out.", "The surface stress is rough: in our test on one face of a metal, it went from 0.8 to 1.9 N/m with the mesh and the thickness.", "The cut breaks 21.7 Ge–Ge (2.76 Å), 21.7 Nd–Ge (3.19 Å) and 5.4 Nd–Co (3.27 Å) bonds per nm², for the two new faces together.", "The slab's two sides differ, so its energy and stress are their means, and any pair of numbers is in the order of the terminations.", "The slab is bare and stoichiometric. A learned potential (PET-OMat) chose its cut and starting positions, from which r²SCAN relaxed it, with its middle held. A reconstruction may have been missed, and no other thickness was tried.", "The remaining notes are on the crystal's structure and ground state.", "Nd is calculated as trivalent, with its 4f electrons held in the core, so their moment and levels are left out. Its PAW file is pslibrary's, regenerated with an added f projector that was set by agreement with VASP."], "caution": "The crystal's structure or ground state is in some doubt; see the notes after the results.", "values": {"mean_surface_energy_J_per_m2": 1.41, "work_function_eV": [4.21, 4.57], "mean_tensile_surface_stress_averaged_over_directions_N_per_m": 1.1, "outer_atoms_move_out_from_slab_middle_A": [{"Ge": -0.14}, {"Ge": 0.03}]}, "structure": {"cell": {"a": 4.297, "c": 9.807}, "sites": [["Nd", "2a", 0, 0, 0], ["Co", "2a", 0, 0, 0.3333], ["Ge", "2a", 0, 0, 0.5647], ["Ge", "4b", 0, 0.5, 0.2409]], "relaxed_in": "r²SCAN", "starting_structure": "a calculated one from the Materials Project", "slab": {"atoms": 15, "thickness_A": 14.7, "surface_cell": {"a": 4.3, "b": 4.3, "gamma": 90.0}}}, "ground_state": {"method": "r²SCAN", "program": "our DFT code", "energy_above_hull_meV_per_atom": 0, "magnetic_order_without_4f_moments": "none"}, "notes_on_the_results": {"notes": ["Another cut of this face gives 1.48 J/m², as the mean of its two sides.", "The remaining notes are on the crystal's structure and ground state.", "Learned potentials relaxed some other structures of this formula and put them higher, and DFT didn't calculate them, so one may still be lower."]}, "run_times": {"this_property": ["The learned potential PET-OMat, first guess at the structure, which DFT may not use (5 atoms): 9 s on 4 vCPUs (AMD EPYC).", "The learned potential PET-OMat, screening and relaxations of candidate slabs, 3 runs (at most 112 atoms): from 27 s (1 face) to 2.4 min (12 faces) on 16 vCPUs, summing to 3.5 min.", "Our DFT code, r²SCAN relaxation in a fixed cell, 5 runs (cell with vacuum): from 18 s (15 atoms, 81 k-points, 5 steps) to 2.5 min (40 atoms, 35 k-points, 6 steps) on 16 vCPUs (AMD EPYC), summing to 4.8 min.", "Our DFT code, r²SCAN single point, 5 runs: from 34 s (5 atoms, 2,418 k-points) to 3.0 min (40 atoms, 70 k-points, cell with vacuum) on 16 vCPUs (AMD EPYC), summing to 6.2 min.", "Our DFT code, r²SCAN single point, 4 runs: from 52 s (15 atoms, 169 k-points, cell with vacuum) to 71 s (5 atoms, 2,873 k-points) on 4 vCPUs (AMD EPYC), summing to 3.9 min.", "Together these used 4.1 vCPU-hours.", "These runs were for 5 cuts of its faces together."]}}